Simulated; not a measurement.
{"formula": "Bi14O16(SeO4)5", "space_group": "C2", "property": "point defect", "of": {"defect": "interstitial Li"}, "method": {"name": "r²SCAN supercell at one k-point, searched from several starting structures in PBEsol, corrected for its size, and set against HSE06's band edges", "program": "VASP 6.6.1, with our DFT code for the band edges and the permittivity, and pydefect 0.10.1 for the correction", "known_error": "This sort of defect wasn't checked systematically, but donors' levels deeper than 0.1 eV were 0.4 eV from measured ones on average, and anion vacancies' 0.6 eV; formation energies were 0.5 eV off for Schottky and Frenkel pairs, nearly all in halides, and a like calculation of neutral oxygen vacancies was 0.8 eV off."}, "notes": ["Charges from +1 to −1 were calculated, in a supercell of 110 atoms whose images lie 10.1 Å apart. There, at one mean-value k-point, away from Γ, VASP relaxed seven defect structures with PBEsol, and then, with r²SCAN, the best at each charge that the defect held. A relaxation stops, often at its first step in the second functional, once it is predicted to gain under 4 meV more in the first or 8 meV in the second, and that gain is counted. One that runs out of steps may have up to 50 meV left. The size correction (after Kumagai and Oba) uses a static permittivity of 22 to 47 by axis.", "Only its likeliest places were calculated, so a lower one may have been missed. Only the nearest neighbours are listed, so longer bonds may be left out. In such a compound of Bi, HSE06's gap may be too wide as well as too narrow, and the levels' depths err with it. The edges' error also passes into the formation energies of charged states, and of those with a shallow or localised carrier.", "The remaining notes are on the crystal's structure and ground state.", "With spin–orbit coupling a gap in r²SCAN is usually too narrow, so it needn't be nearer the real one than the gap without."], "caution": "Some of these results are doubtful; see the notes after them.", "values": {"host_band_gap_eV": 3.86, "stable_charges": [1], "further_charges_may_be_stable": true, "transition_levels": [], "formation_energy_with_fermi_level_at_valence_band_top_eV": {"+1": -0.39}, "formation_energy_with_fermi_level_in_mid_gap_eV": 1.54, "growth_for_these_energies": {"chemical_potentials_from_elements_at_0_K_eV": {"Li": -3.88}, "in_equilibrium_with": ["solid Bi₁₀O₁₂(SeO₄)₃ (structure by analogy)", "solid Bi₂O₂(SeO₃) from the Materials Project", "solid Li₂SeO₄ from the Materials Project"]}}, "structure": {"cell": {"a": 35.095, "b": 5.72, "c": 8.316, "beta": 101.44}, "sites": [["Bi", "4c", 0.0262, 0.0028, 0.3217], ["Bi", "4c", 0.0513, 0.499, 0.6129], ["Bi", "4c", 0.1021, 0.4945, 0.2621], ["Bi", "4c", 0.1314, 0.9895, 0.5538], ["Bi", "4c", 0.1788, 0.0031, 0.2172], ["Bi", "4c", 0.2107, 0.5707, 0.5323], ["Bi", "4c", 0.2441, 0, 0.8178], ["Se", "2a", 0, 0.4949, 0], ["Se", "4c", 0.0796, 0.0038, 0.938], ["Se", "4c", 0.1682, 0.5238, 0.893], ["O", "2b", 0, 0.2317, 0.5], ["O", "2b", 0, 0.7249, 0.5], ["O", "4c", 0.0132, 0.3366, 0.8538], ["O", "4c", 0.0356, 0.6575, 0.1016], ["O", "4c", 0.0443, 0.8658, 0.8116], ["O", "4c", 0.0669, 0.1319, 0.0991], ["O", "4c", 0.0732, 0.2731, 0.4307], ["O", "4c", 0.0778, 0.7592, 0.4444], ["O", "4c", 0.0967, 0.1939, 0.823], ["O", "4c", 0.1139, 0.8183, 0.0203], ["O", "4c", 0.1344, 0.5819, 0.7304], ["O", "4c", 0.1479, 0.2227, 0.3695], ["O", "4c", 0.1519, 0.7395, 0.3828], ["O", "4c", 0.1575, 0.4089, 0.0602], ["O", "4c", 0.1938, 0.7643, 0.9525], ["O", "4c", 0.1997, 0.9244, 0.6181], ["O", "4c", 0.1992, 0.3426, 0.8296], ["O", "4c", 0.2295, 0.7376, 0.3308], ["O", "4c", 0.232, 0.2197, 0.3066]], "relaxed_in": "r²SCAN", "starting_structure": "a guess, made by putting other elements into another crystal's structure, and relaxing or resizing it with learned potentials"}, "ground_state": {"method": "r²SCAN", "program": "our DFT code", "energy_above_hull_meV_per_atom": 0, "magnetic_order": "none"}, "notes_on_the_results": {"notes": ["Aligned by the mean electrostatic potential, HSE06's valence-band top lies 0.54 eV below r²SCAN's, and its conduction-band bottom 0.29 eV above r²SCAN's, whose gap is 3.03 eV with the supercell's settings. These values leave out spin–orbit coupling, which narrows the ground state's gap by 0.38 eV. Unless it is said below, a deep level stays put while those edges move, so its depth changes by that edge's shift.", "At a charge of +1, it has 8 O at 2.22 to 2.56 Å. At a charge of −1, it has 3 O at 1.77 to 1.92 Å, and one O atom has moved 2.0 Å towards it.", "By these energies the crystal can't form from O₂ at 1000 K and 1 bar (−1.10 eV for O), so the growth that needs the least of that gas is taken, whether or not it is the best. From its element at 0 K, whatever else that would form, it costs 3.88 eV less.", "At a charge of −1 the defect has more electrons than its kind usually holds. The extra electrons may be trapped on the host's atoms beside it, and no run shows whether they would be lower if trapped far away.", "These further numbers aren't settled. A state at a charge of 0 isn't counted, since a carrier might trap itself more deeply. If it is counted, then by r²SCAN's own states, at +1, 0 and −1, the metastable (+1/0) lies 0.68 eV below the conduction-band bottom. At a charge of 0 the search for a trapped electron found one that is bound by 0.88 eV, but only 21% of it lies on its leading atom. The distortion that traps the electron costs 1.68 eV, so that its light would peak at 1.30 eV.", "A charge more negative than 0 would be unusual for this defect, and isn't counted. Whether a charge more negative than +1 is stable isn't known, since that turns on an energy that this method can't give.", "These numbers aren't settled, and are only for information. With the Fermi level at the valence-band top, the formation energy came out at 4.13 eV at a charge of −1. Counted from the valence-band top, the runs put the level (+1/−1) at 2.26 eV.", "With the Fermi level less than 0.39 eV above the valence-band top its energy is below zero, so it would form until it had pushed the Fermi level back.", "The remaining notes are on the crystal's structure and ground state.", "The ground state's band edges weren't searched for again with spin–orbit coupling, so its gap with that may be too wide.", "Without spin–orbit coupling, a wide gap in r²SCAN of an oxide of Bi is typically within about 10% of the measured edge of absorption."]}, "run_times": {"this_property": ["Our DFT code, r²SCAN single point (55 atoms, 60 k-points): 39 s on 16 vCPUs (AMD EPYC).", "Our DFT code, HSE06 single point with band energies (55 atoms, 15 k-points, bands at 3 k-points): 7.6 min on 32 vCPUs (AMD EPYC).", "Our DFT code, r²SCAN single point with band energies (55 atoms, 25 k-points, bands at 4 k-points): 28 s on 16 vCPUs (AMD EPYC).", "Our DFT code, r²SCAN DFPT Γ-point phonons, permittivity and Born charges with their ground state (55 atoms, 15 k-points, further k-points of its own for the field's response): 10 min on 16 vCPUs (AMD EPYC).", "Our DFT code, r²SCAN DFPT Γ-point phonons with their ground state (55 atoms, 60 k-points): 51 min on 16 vCPUs (AMD EPYC).", "pydefect, finite-size charge corrections, 14 runs: 2 to 6 s each on 4 vCPUs, summing to 48 s.", "Its runs, timed or not, include those on the perfect crystal, and any on an element, but not those behind its hull of competing phases."]}}